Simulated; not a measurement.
{"formula": "Rb2MgNp2S6", "space_group": "C2/m", "property": "electric field gradients and quadrupole couplings", "method": {"name": "r²SCAN+rVV10", "program": "dft", "known_error": "In our tests on 74 crystals, none a known magnet or with a U, 83 quadrupole couplings lay typically 10% from the measured ones, but small ones can be far off, and in four salts with nearly degenerate d orbitals Fe's Mössbauer splittings were mostly 1.6 to 3 times too large."}, "notes": ["The gradients are for atoms at rest. Vzz is the tensor's principal value of largest size. A coupling is the size of eQVzz/h, for the isotope's tabulated quadrupole moment Q (Stone, IAEA, INDC(NDS)-0833, 2021). A site's number counts its element's sites in the structure's order.", "Spin–orbit coupling is left out, which can move the gradients at and beside Np. In our tests it moved some heavy elements' by next to nothing, and Bi's in Bi₂Se₃ by over half.", "The gradients are those of the magnetic state, whose order, uneven filling of the orbitals or slight distortion can give a site a gradient or an asymmetry that the structure's symmetry forbids. Where it makes a site's atoms differ, the largest is given. An NQR line leaves out the hyperfine field of that order, which would split it.", "The remaining notes are on the crystal's structure and ground state.", "A partly filled 5f shell has several states in r²SCAN, and a calculation can end in one that is up to 0.1 eV per atom above the lowest, with another gap and another ranking of the magnetic orders.", "The ground state's moments on neptunium are the spins alone, without the orbital moments that spin–orbit coupling brings. The real moments on neptunium, and their order, may be quite different, or they may vanish.", "r²SCAN puts the filled 5f levels of neptunium too high and the empty ones too low, so the real gap may be much wider than r²SCAN's.", "r²SCAN+rVV10 can choose the wrong magnetic order, or give one to a crystal that really has none."], "structure": {"cell": {"a": 6.841, "b": 11.846, "c": 8.06, "beta": 106.07}, "sites": [["Rb", "4g", 0, 0.1641, 0], ["Mg", "2c", 0, 0, 0.5], ["Np", "4h", 0, 0.3338, 0.5], ["S", "4i", 0.2669, 0, 0.316], ["S", "8j", 0.2269, 0.1668, 0.6865]], "relaxed_in": "r²SCAN+rVV10", "starting_structure": "a calculated one from the Alexandria database"}, "values": {"sites": {"Rb": {"Vzz_1e21_V_per_m2": -6.07, "asymmetry": 0.08, "isotope": "87Rb", "quadrupole_coupling_size_MHz": 19.6, "highest_NQR_line_MHz": 9.81}, "Mg": {"Vzz_1e21_V_per_m2": -0.38, "asymmetry": 0.51, "Vzz_axis": "towards a neighbouring S", "isotope": "25Mg", "quadrupole_coupling_size_MHz": 1.85, "highest_NQR_line_MHz": 0.53}, "Np": {"Vzz_1e21_V_per_m2": null}, "S1": {"Vzz_1e21_V_per_m2": 0.96, "asymmetry": 0.09, "isotope": "33S", "quadrupole_coupling_size_MHz": 1.61, "highest_NQR_line_MHz": 0.807}, "S2": {"Vzz_1e21_V_per_m2": 1.03, "asymmetry": 0.07, "isotope": "33S", "quadrupole_coupling_size_MHz": 1.73, "highest_NQR_line_MHz": 0.864}}}, "ground_state": {"method": "r²SCAN+rVV10", "program": "dft", "energy_above_hull_meV_per_atom": 16, "magnetic_order": "antiferromagnetic"}, "notes_on_the_results": {"notes": ["In 10²¹ V/m², Vzz comes out as +17.9 (asymmetry 0.04) at Np. That isn't given as a value, since the f shell may be partly filled, and this calculation can't be relied on for which of its orbitals are filled."]}, "run_times": {"this_property": ["r²SCAN+rVV10 single point with electric field gradients (22 atoms, 72 k-points, spin-polarised): 12 min on 16 vCPUs (Intel Xeon)."]}}